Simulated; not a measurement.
{"step": "CH2COH* → CHCOH* + H*", "face": "Rh(111)", "about": "Part of a network of reactions for the thermal atomic layer deposition of Rh on itself. The slab was cut from the crystal at rev-vdW-DF2's lattice (a = 3.811 Å), and is 6.6 Å thick, with its lowest 50% of atoms held. In rev-vdW-DF2's tests of this slab with Cl, CO and an adatom, a finer k-mesh than the energies' moved an energy of adsorption by up to 0.01 eV (0.6%), a wider cell (where the site was the same) by 0.04 eV (2.1%), and more held layers by 0.06 eV (3.0%), where the percentages are of those energies' mean size. The clean slab has no moment in rev-vdW-DF2, but r²SCAN+rVV10 has a magnetic state that is 3 meV an atom lower, which isn't used.", "method": "Plane-wave PAW DFT in our DFT code. rev-vdW-DF2 made the structures and vibrations, from starts that learned potentials proposed, and r²SCAN+rVV10, optB88-vdW and RPBE are single points on those structures. optB88-vdW is close kin to rev-vdW-DF2, so their agreement shows little, and RPBE has no dispersion, so it binds large fragments too weakly. A star marks what is adsorbed. Each fragment is alone in its cell on a clean face, where a film that grows is crowded and rough. Energies are electronic, with no zero-point energy unless they say so. The slab is Rh64, with its lowest 32 atoms held, in a cell of 1.01 nm² by 22.5 Å, with a dipole correction. Its k-mesh is 2×2 shifted for structures and 3×3 shifted for energies, which are extrapolated from a Gaussian smearing of 0.2 eV. Each energy had a search for lower electronic states. rev-vdW-DF2's also tested for a magnet, and the other methods have spin only where it found one. Wavenumbers are with the slab held still, so by the reduced mass the stretch of a bond to one of its atoms is too low, by up to about half where that atom is much the lighter. Reactants and products are each at their lowest found, and apart, from runs that aren't among those timed here. Atoms count as bonded within 1.22 times the sum of their covalent radii plus 0.1 Å, and hollows of different stacking aren't told apart.", "search": "The learned potential PET-MAD began 18 scans and 40 guesses with the bonds half made, and refined the lowest, which it also tried at 24 other places. Another learned potential climbed from 32 copies of the lowest tops. DFT tried 2 of the lowest paths, and a lower one may exist. Moves between sites and conformers are taken to be faster than the step. One calculator jumped between all these structures, which is the likely cause of any warning on its trajectory's energy.", "known_errors": ["Against 15 barriers of small molecules on Ru, Rh, Ir and NiAl, derived from measurements (three are those of functionals that match molecular beams, one of them RPBE), the mean absolute error was 0.41 eV (46% of the mean size) in rev-vdW-DF2, 0.50 (55%) in r²SCAN+rVV10, 0.35 (39%) in optB88-vdW and 0.16 (18%) in RPBE. On average rev-vdW-DF2 put the 7 from the gas 0.56 eV (77%) too low, the 5 splittings on the surface 0.29 eV (31%) too low and the 3 recombinations 0.28 eV (22%) too high. In rev-vdW-DF2, 29 differences between them of over 0.2 eV (0.87 on average) were 58% off, and 86% had the right sign. So rev-vdW-DF2 missed our pass mark (0.2 eV and 25%, with differences under 50% off and 85% right in sign). RPBE met it. Trends between faces are barely tested. No measured case had a halogen, a precursor or a large ligand, or was on Mo or a silicide.", "A random 162 steps were searched again on PET-MAD alone, about three times as hard and from another seed. In rev-vdW-DF2 its top was over 0.1 eV lower (about 14% of a typical barrier) in 24, and that much higher in 11. Only 10 of the lower ones were converged saddles that lead to the products, and those were at most 0.5 eV lower.", "As a test of the program alone, VASP made r²SCAN+rVV10 single points on the same structures for 1099 steps of smaller fragments without spin. Its barriers differed from our DFT code's by a mean 0.004 eV (0.6% of their mean size), and by at most 0.03."], "outcome": "The top is a saddle that was converged on DFT's forces, with a negative curvature along its mode. DFT relaxations from its two sides gave the structures before and after it. Those could stop at 0.05 eV/Å, so either may be a shelf and no true minimum.", "top_above_the_reactants_eV": {"rev-vdW-DF2": 0.25, "r²SCAN+rVV10": 0.18, "optB88-vdW": 0.35, "RPBE": 0.32, "range": "0.17 eV, 62% of their mean size (0.17 eV without RPBE)"}, "reaction_energy_eV": {"rev-vdW-DF2": -0.39, "r²SCAN+rVV10": -0.51, "optB88-vdW": -0.3, "RPBE": -0.33, "range": "0.21 eV, 55% of their mean size (0.21 eV without RPBE)", "signs": "agree"}, "rates": {"about": "By transition-state theory, at kT/h over the highest in free energy of the top and the two sides, with no tunnelling, diffusion or count of equivalent paths. Where two fragments meet, a constant is per site, and is to be multiplied by both coverages. The adsorbate's atoms vibrate harmonically on a rigid slab, with imaginary modes and those under 50 cm⁻¹ raised to that, which understates the entropy of what is loosely bound.", "°C": [200, 300, 400], "forward": {"rev-vdW-DF2_zero_point_change_to_the_top_eV": -0.11, "rev-vdW-DF2_prefactor_over_the_top_at_300_°C_per_s": "7.6e+12", "log10_rate_constant_per_s": {"rev-vdW-DF2": [11.3, 11.6, 11.8], "r²SCAN+rVV10": [12.1, 12.3, 12.4], "optB88-vdW": [10.2, 10.7, 11.1], "RPBE": [10.5, 11.0, 11.3], "range": [1.9, 1.6, 1.3], "range_without_RPBE": [1.9, 1.6, 1.3]}}, "backward": {"rev-vdW-DF2_zero_point_change_to_the_top_eV": 0.0, "rev-vdW-DF2_prefactor_over_the_top_at_300_°C_per_s": "8.1e+12", "log10_rate_constant_per_s": {"rev-vdW-DF2": [6.0, 7.3, 8.1], "r²SCAN+rVV10": [5.6, 6.9, 7.8], "optB88-vdW": [5.9, 7.2, 8.1], "RPBE": [6.0, 7.2, 8.1], "range": [0.4, 0.4, 0.3], "range_without_RPBE": [0.4, 0.4, 0.3]}}}, "in_rev-vdW-DF2": {"apart": {"CH2COH*": "C to 1 Rh; C to 2 Rh", "CHCOH*": "C to 2 Rh (×2)", "H*": "H to 3 Rh"}, "along_the_path": {"before": {"eV_against_the_top_on_the_structures_mesh": -0.17, "parting_C1–H2_Å": 1.16, "bonded": "C to 2 Rh (×2); H to 1 Rh"}, "top": {"eV_against_the_top_on_the_structures_mesh": 0.0, "parting_C1–H2_Å": 1.52, "bonded": "C to 2 Rh (×2); H to 1 Rh"}, "after": {"eV_against_the_top_on_the_structures_mesh": -0.67, "parting_C1–H2_Å": 2.87, "bonded": "C to 2 Rh (×2); H to 3 Rh"}}, "at_the_top": {"bonds_to_the_slab_Å": {"C1–Rh(s)": [2.07, 2.14], "H2–Rh(s)": [1.62], "C4–Rh(s)": [1.98, 2.28]}, "own_bonds_Å": {"C1–H3": 1.1, "C1–C4": 1.42, "C4–O5": 1.35, "O5–H6": 0.98}, "bader_charge_e": -0.16, "bader_charges_e": {"C1": -0.2, "H2": 0.03, "H3": 0.08, "C4": 0.43, "O5": -1.07, "H6": 0.57}, "work_function_eV": {"clean": 5.43, "with_it": 5.1}, "d_band_centre_of_the_bonded_atoms_when_clean_eV": -1.77, "largest_move_of_a_slab_atom_Å": 0.13, "wavenumbers_cm-1": "782i 95 159 250 288 356 463 481 547 639 884 1045 1079 1218 1348 1879 3014 3515", "structure_Å": "C1 0.00 0.00 1.72; H2 -0.77 -1.31 1.73; H3 -0.52 0.44 2.58; C4 1.41 -0.16 1.72; O5 2.13 0.14 2.82; H6 3.08 0.07 2.60; Rh(s) -0.73 -1.09 0.12; Rh(s) 0.65 1.25 0.11; Rh(s) 2.04 -1.10 0.10"}}, "run_times": ["a search for a fragment's poses with the learned potential PET-MAD (70 atoms): 330 s on 16 vCPUs (AMD EPYC).", "a search for a step's saddles with the learned potential PET-MAD (70 atoms): 617 s on 16 vCPUs (AMD EPYC).", "rev-vdW-DF2 search for a saddle and its ends in our DFT code, with the learned potential PET-MAD choosing the steps (70 atoms): 687 s on 16 vCPUs (AMD EPYC).", "rev-vdW-DF2 relaxation of a slab in our DFT code (64 atoms): 27 s on 16 vCPUs (AMD EPYC).", "rev-vdW-DF2 single point on a slab in our DFT code, with a search for lower electronic states, 3 runs (64 to 70 atoms): 21 to 340 s each on 16 vCPUs (AMD EPYC).", "r²SCAN+rVV10 single point on a slab in our DFT code, with a search for lower electronic states, 2 runs (64 to 70 atoms): 103 to 205 s each on 16 vCPUs (AMD EPYC).", "optB88-vdW single point on a slab in our DFT code, with a search for lower electronic states, 2 runs (64 to 70 atoms): 43 to 58 s each on 16 vCPUs (AMD EPYC).", "RPBE single point on a slab in our DFT code, with a search for lower electronic states, 2 runs (64 to 70 atoms): 26 to 65 s each on 16 vCPUs (AMD EPYC).", "searches for saddles and their ends with a learned potential, and not DFT (70 atoms): 29 s on one shared H100.", "rev-vdW-DF2 force constants of an adsorbate by finite differences in our DFT code (70 atoms): 678 s on 16 vCPUs (AMD EPYC)."]}